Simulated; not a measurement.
{"formula": "Fe(SeO3)F", "space_group": "P2_1/c", "property": "electric field gradients and quadrupole couplings", "method": {"name": "r²SCAN+U (U = 2.5 eV on Fe)", "program": "dft", "known_error": "In our tests on 74 crystals, none a known magnet or with a U, 83 quadrupole couplings lay typically 10% from the measured ones, but small ones can be far off, and in four salts with nearly degenerate d orbitals Fe's Mössbauer splittings were mostly 1.6 to 3 times too large."}, "notes": ["The gradients are for atoms at rest. Vzz is the tensor's principal value of largest size. A coupling is the size of eQVzz/h, for the isotope's tabulated quadrupole moment Q (Stone, IAEA, INDC(NDS)-0833, 2021). A site's number counts its element's sites in the structure's order.", "The gradients are those of the magnetic state, whose order, uneven filling of the orbitals or slight distortion can give a site a gradient or an asymmetry that the structure's symmetry forbids. Where it makes a site's atoms differ, the largest is given. An NQR line leaves out the hyperfine field of that order, which would split it.", "The remaining notes are on the crystal's structure and ground state.", "In our tests on oxides, the gap in r²SCAN with a U missed measured ones by 0.5 eV on average, and was about as often too wide as too narrow.", "r²SCAN+U can choose the wrong magnetic order, or give one to a crystal that really has none."], "values": {"sites": {"Fe": {"Vzz_1e21_V_per_m2": 1.43, "asymmetry": 0.53}, "Se": {"Vzz_1e21_V_per_m2": -35.3, "asymmetry": 0.23}, "O1": {"Vzz_1e21_V_per_m2": 14.0, "asymmetry": 0.29, "Vzz_axis": "towards a neighbouring Se", "isotope": "17O", "quadrupole_coupling_size_MHz": 8.64, "highest_NQR_line_MHz": 2.55}, "O2": {"Vzz_1e21_V_per_m2": 13.1, "asymmetry": 0.55, "Vzz_axis": "towards a neighbouring Se", "isotope": "17O", "quadrupole_coupling_size_MHz": 8.11, "highest_NQR_line_MHz": 2.31}, "O3": {"Vzz_1e21_V_per_m2": 14.2, "asymmetry": 0.08, "Vzz_axis": "towards a neighbouring Se", "isotope": "17O", "quadrupole_coupling_size_MHz": 8.81, "highest_NQR_line_MHz": 2.64}, "F": {"Vzz_1e21_V_per_m2": 6.6, "asymmetry": 0.68}}}, "structure": {"cell": {"a": 5.009, "b": 5.191, "c": 12.386, "beta": 105.5}, "sites": [["Fe", "4e", 0.1179, 0.2456, 0.0727], ["Se", "4e", 0.3184, 0.1437, 0.335], ["O", "4e", 0.0897, 0.0774, 0.21], ["O", "4e", 0.1127, 0.0612, 0.4243], ["O", "4e", 0.4823, 0.1255, 0.6522], ["F", "4e", 0.2371, 0.5644, 0.5075]], "relaxed_in": "r²SCAN+U (U = 2.5 eV on Fe)", "starting_structure": "a measured one from the Crystallography Open Database"}, "ground_state": {"method": "r²SCAN+U", "program": "dft", "energy_above_hull_meV_per_atom": 0, "magnetic_order": "antiferromagnetic"}, "notes_on_the_results": {"notes": ["By Löwdin's projections, O1's p orbital along the axis of Vzz holds 1.42 electrons, and the two across it 1.79 each on average; O2's p orbital along the axis of Vzz holds 1.45 electrons, and the two across it 1.81 each on average; O3's p orbital along the axis of Vzz holds 1.43 electrons, and the two across it 1.80 each on average. These counts move charge from anions to cations, so they compare only between sites with like neighbours, and to about 0.03 electron. In our tests such counts followed large changes of a gradient, but not always those of about 10%."]}, "run_times": {"this_property": ["r²SCAN+U single point with electric field gradients (48 atoms, 60 k-points, spin-polarised): 72 s on 16 vCPUs (AMD EPYC).", "r²SCAN+U single point (48 atoms, 60 k-points, spin-polarised): 79 s on 16 vCPUs (AMD EPYC).", "Together these used 40 vCPU-minutes."]}}